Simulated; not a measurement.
{"formula": "Sc3Rh", "space_group": "Immm", "property": "Bader charges", "method": {"name": "r²SCAN, with Bader's analysis of the density", "program": "our DFT code", "known_error": "In our tests on over 100 crystals, our DFT code's and VASP's mean charges of an element differed by 0.01 e in the median, and by about 0.3 e at most, in perchlorates, where our DFT code's match a calculation with all the electrons."}, "notes": ["Sites are numbered by element in the order of the structure's list, and are given only where an element's atoms differ by 0.05 e or more.", "A Bader charge is not an oxidation state: in a salt it's usually smaller, and in an alloy it also counts how the atoms share the space.", "Our own script averages the atoms' charges, and gives any maximum of the density on a bond between two like atoms of a non-metal or metalloid to those atoms.", "Electrons between the atoms, as in an electride, count as an atom's unless the density has a maximum there."], "caution": "The crystal's structure or ground state is in some doubt; see the notes after the results.", "structure": {"cell": {"a": 3.388, "b": 4.886, "c": 9.878}, "sites": [["Sc", "2a", 0, 0, 0], ["Sc", "4j", 0.5, 0, 0.2951], ["Rh", "2c", 0.5, 0.5, 0]], "relaxed_in": "r²SCAN", "starting_structure": "a calculated one from the Alexandria database"}, "values": {"mean_charges_e": {"Sc": 0.93, "Rh": -2.8}, "charges_of_unlike_sites_e": {"Sc1": 0.76, "Sc2": 1.02}, "mean_basin_volumes_Å3": {"Sc": 16.0, "Rh": 33.9}}, "ground_state": {"method": "r²SCAN", "program": "our DFT code", "energy_above_hull_meV_per_atom": 32, "magnetic_order": "none"}, "notes_on_the_results": {"notes": ["The remaining notes are on the crystal's structure and ground state.", "Another structure of this formula, one built by analogy with a form of Y₃Rh, in space group Pnma, lies 23 meV per atom below the crystal."]}, "run_times": {"this_property": ["Our DFT code, r²SCAN single point with Bader charges (4 atoms, 2,560 k-points): 29 s on 4 vCPUs (AMD EPYC)."]}}